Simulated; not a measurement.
{"formula": "Fe6RhPt5", "space_group": "Immm", "property": "magnetic ground state among collinear orders", "method": {"name": "r²SCAN", "program": "dft", "known_error": "On metals of V to Ni other than oxides and halides in our tests, it told rightly whether a magnet has a net moment or is an antiferromagnet in 82 of 96, made strong magnets' net moments 14% too large on average, and gave moments to 13 of 22 that have no magnetic order. Its competing phases and elements may have used any of our builds. Put on one zero, their energies agreed within 0.13 meV per atom in nine of ten, but about one magnetic run in fifty ended in another state."}, "notes": ["The moments are spins alone, and a site's is that within a sphere whose radius is about 0.4 of its atom's shortest bond.", "A label such as Fe1 counts that element's sites, in the structure's order.", "The values with spin–orbit coupling rest on a further run, with no atom moved and the spins started along c. All the others leave it out.", "Moments that are too large can reverse the polarisation's sign, as they do in iron.", "r²SCAN puts the magnetic metals Cr, Fe and Co too low in energy beside many of their compounds, so one that has been made can seem unstable, most of all where that element is among its competing phases.", "In our tests r²SCAN made most magnetic metals' net moments too large, a few by over half. A weak moment can be several times too large, and even a large one may not be real.", "The magnetic orders were compared without spin–orbit coupling, which is strong on Rh, and can change which is lowest."], "caution": "Some of these results are doubtful; see the notes after them.", "values": {"magnetic_order": "ferromagnetic", "kind_of_order_is_decided_in_this_method": false, "net_moment_μB_per_formula_unit": 21.87, "magnetisation_T": 1.54, "site_moments_μB": {"Fe1": 3.3, "Fe2": 3.3, "Rh": 0.8, "Pt1": 0.41, "Pt2": 0.41, "Pt3": 0.41}, "spin_polarisation_at_fermi_level_percent": -61, "with_spin_orbit": {"sizes_of_spin_moments_μB": {"Fe": 3.29, "Rh": 0.79, "Pt": 0.41}, "net_spin_moment_μB_per_formula_unit": 21.78}, "without_it_on_the_same_k_points": {"sizes_of_spin_moments_μB": {"Fe": 3.3, "Rh": 0.8, "Pt": 0.41}, "net_spin_moment_μB_per_formula_unit": 21.82}, "list_of_orders": [{"order": "parallel spins", "energy_meV_per_magnetic_atom": 0}, {"order": "spins opposed in all of the Fe1–Fe2 pairs at 2.74 Å, all of the Fe2–Fe2 pairs at 2.77 Å and all of the Fe1–Fe1 pairs at 3.59 Å", "energy_meV_per_magnetic_atom": 10.2}, {"order": "spins opposed in none of the Fe1–Fe2 pairs at 2.74 Å, none of the Fe2–Fe2 pairs at 2.77 Å and all of the Fe1–Fe1 pairs at 3.59 Å", "energy_meV_per_magnetic_atom": 16.6}]}, "structure": {"cell": {"a": 3.887, "b": 7.321, "c": 11.652}, "sites": [["Fe", "4g", 0, 0.2453, 0], ["Fe", "8l", 0, 0.2524, 0.3346], ["Rh", "2b", 0, 0.5, 0.5], ["Pt", "2c", 0.5, 0.5, 0], ["Pt", "4i", 0, 0, 0.1679], ["Pt", "4j", 0.5, 0, 0.3345]], "relaxed_in": "r²SCAN", "starting_structure": "a calculated one from the Alexandria database"}, "ground_state": {"method": "r²SCAN", "program": "dft", "energy_above_hull_meV_per_atom": 16}, "notes_on_the_results": {"notes": ["By their coarse meshes of k-points, the list's energies can be several meV off.", "The polarisation is averaged over about 0.1 eV, and is negative since it favours the minority spin.", "The magnetic order is undecided, since the lowest states are too close to rank with confidence. One of them has opposed spins and no net moment, and the values are for another.", "This is the lowest state found from 22 collinear starts. The list's distances and energies, per Fe, are from rougher runs with fewer k-points, on the structure relaxed from parallel spins. With the two compared states relaxed and with the full k-points, the best other state lies 1.4 meV per Fe higher. The list leaves out further states, from +20 up.", "The best other state, which lay at +10.2 meV per Fe in the rougher runs, has relaxed into a structure that differs from the ground state's by a strain of up to 2.4%. A start with parallel spins that is relaxed from there reaches no clearly lower form."]}}